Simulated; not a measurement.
{"formula": "Ba3BiN2", "space_group": "Cmcm", "property": "band gap", "method": {"name": "HSE06, without phonons or spin–orbit coupling, but for the values that name the coupling", "program": "dft", "known_error": "We have no test on such magnets, and in our tests on 44 magnetic insulators of 3d metals HSE06 missed the measured gap by 0.7 eV on average."}, "notes": ["Whether the gap is direct is judged in the zone of the magnetic cell, which is twice as large as the crystal's primitive cell and folds its bands.", "That is with the moments along c, and is only an estimate, since a magnet's band edges may be other states in the two methods.", "The remaining notes are on the crystal's structure and ground state.", "r²SCAN+rVV10 can choose the wrong magnetic order, or give one to a crystal that really has none."], "structure": {"cell": {"a": 8.555, "b": 13.076, "c": 6.542}, "sites": [["Ba", "4c", 0, 0.1535, 0.25], ["Ba", "8g", 0.2294, 0.412, 0.25], ["Bi", "4c", 0, 0.6706, 0.25], ["N", "8e", 0.0771, 0, 0]], "relaxed_in": "r²SCAN+rVV10", "starting_structure": "a calculated one from the Alexandria database"}, "values": {"band_gap_eV": 1.05, "gap_type": "indirect", "least_direct_gap_eV": 1.1, "band_gap_with_spin_orbit_eV": 1.04, "sizes_of_the_largest_moments_within_atomic_spheres_μB": {"N": 0.2}}, "ground_state": {"method": "r²SCAN+rVV10", "program": "dft", "energy_above_hull_meV_per_atom": 87, "band_gap_eV": 0.55, "band_gap_with_spin_orbit_eV": 0.54, "magnetic_order": "antiferromagnetic"}, "notes_on_the_results": {"notes": ["The gap with spin–orbit coupling is HSE06's, less the 0.01 eV that the coupling takes from the gap in r²SCAN+rVV10 on this structure.", "The coupling changes the ground state's gap by at most a third, and on average narrows its direct gaps by under a third of the least one, so the bands are taken not to be inverted by it."]}, "run_times": {"this_property": ["HSE06 single point with band energies (24 atoms, 12 k-points, bands at 8 k-points, spin-polarised): 49 s on 32 vCPUs (Intel Xeon)."]}}